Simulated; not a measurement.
{"guest": "Rh", "face": "tetragonal MoSi₂(112)", "about": "Rh in place of Mo, from the face inwards. That bears on whether it gathers at the face of a growing film of MoSi2, or is buried in it. The face was cut from the crystal with a = 3.22, c = 7.87 Å, with Si outermost. Its outer atoms shift off their symmetric places, in patterns that lie within 0.02 eV a cell of one another.", "method": "Plane-wave PAW DFT in VASP 6.6.1, with its usual datasets at 450 eV. rev-vdW-DF2 made the structures, from the proposals of the learned potential PET-MAD. RPBE, BEEF-vdW and r²SCAN+rVV10 are single points on those, with all lengths scaled to each one's own lattice. The face is an ideal one, in a small cell with no other defect, and energies are electronic unless they say otherwise. The slab is Mo20Si48, 10.3 Å thick with its lowest 20 atoms held, in a cell of 0.83 nm² by 24 Å. Its k-mesh is 3×2 shifted for structures and 4×4 shifted for energies, which are extrapolated from a Gaussian smearing of 0.2 eV, and have a dipole correction. The slab's runs have no spin, and each state was tested for a magnet from one start in rev-vdW-DF2. As the clean slab relaxed, an atom moved by 0.34 Å from the ideal cut. Against rev-vdW-DF2's, lengths are +0.5% in RPBE, +0.0% in BEEF-vdW, -0.5% in r²SCAN+rVV10. The guest is counted from solid Rh, and the atom that it replaces from solid Mo, which needn't be in equilibrium with this compound.", "search": "One Mo atom was replaced in each of 3 of its planes. At each site, PET-MAD relaxed 32 starts up to 1.5 Å off the site, and DFT the lowest one or two that stayed within 2.4 Å of it and left the other atoms on theirs. Any structure in which whole planes of the film had slid was set aside, even if lower, since these values are for the unfaulted film. The guest may be lower between the atoms, on top of the face, or where a neighbour has filled the site, none of which is sought here, and nor is any barrier.", "known_errors": ["Our check against measurements, mostly quoted ones, had only lone atoms in pure metals, with no halogen and only two on a lattice site. It added the interstitials' zero-point energies. For the deepest H's energy against the enthalpy of solution in the bulk, in 14 cases (H), rev-vdW-DF2 was off by a mean 0.11 eV (24% of their mean size), and by 21% in the changes between them, which met our mark. The first figure is 42% in RPBE, 52% in BEEF-vdW and 23% in r²SCAN+rVV10. For the face's state against the deepest, beside the enthalpy of segregation, in 15 cases (C, S, Si and H), rev-vdW-DF2 was off by a mean 0.29 eV (23% of their mean size), and by 56% in the changes between them, which missed our mark. The first figure is 25% in RPBE, 25% in BEEF-vdW and 30% in r²SCAN+rVV10. Those on a lattice site were off by 0.70 eV (50%) and 0.75 eV (79%), against measurements that we had marked beforehand as weak.", "In random samples, the differences between a case's states and tops moved by a mean 0.01 eV (1% of their mean size) and at most 0.10 eV, in 174 cases, with two more k-points each way in rev-vdW-DF2. Lone atoms' formation energies then moved by a mean 0.01 eV (1% of their mean size) and at most 0.14 eV, in 171 cases. The Bader charges' grid wasn't tested.", "Our DFT code, a second code with its own datasets, differed on the energies between states and tops by a mean 0.02 eV (1% of their mean size) and at most 0.14 eV, in 122 cases, and in r²SCAN+rVV10 by a mean 0.02 eV (1% of their mean size) and at most 0.15 eV, in 122 cases. It didn't repeat the formation energies.", "On lattice sites, a larger slab moved those differences in rev-vdW-DF2 by a mean 0.11 eV (13% of their mean size) and at most 0.53 eV, in 18 cases, and the formation energies by a mean 0.09 eV (5% of their mean size) and at most 0.59 eV, in 20 cases.", "Between the atoms, a larger slab moved those differences in rev-vdW-DF2 by a mean 0.08 eV (4% of their mean size) and at most 0.37 eV, in 9 cases, and the formation energies by a mean 0.05 eV (4% of their mean size) and at most 0.20 eV, in 9 cases.", "With three times the starts, on the same potential, 1 of 119 states and 1 of 15 tops were new or over 0.05 eV lower."], "sites": [{"site_under_the_outermost_atoms_Å": 1.1, "the_guest_lies": "in the site", "formation_energy_eV": {"rev-vdW-DF2": -0.28, "RPBE": -0.24, "BEEF-vdW": -0.23, "r²SCAN+rVV10": -0.14, "range": "0.14 eV, 63% of their mean size", "signs": "agree"}, "energy_over_that_at_5.0_Å_eV": {"rev-vdW-DF2": -0.74, "RPBE": -0.69, "BEEF-vdW": -0.72, "r²SCAN+rVV10": -0.75, "range": "0.06 eV, 8% of their mean size", "signs": "agree"}, "in_rev-vdW-DF2": {"move_off_the_site_Å": 0.19, "height_over_the_clean_face's_outermost_atoms_Å": -1.34, "nearest_neighbours_Å": {"Si": [2.46, 2.54, 2.56, 2.57, 2.58, 2.64, 2.64, 2.65, 2.72]}, "bader_charge_e": -0.89, "largest_move_of_a_film_atom_Å": 0.3, "it_and_its_neighbours_Å": "Rh 0.00 0.00 -1.34; Si 0.00 -0.01 -3.79; Si 0.00 2.30 -2.42; Si 0.00 -2.30 -2.46; Si -2.29 1.14 -1.61; Si 2.29 1.14 -1.61; Si 2.21 -1.12 -0.44; Si -2.21 -1.13 -0.45; Si -0.03 2.14 0.23; Si 0.01 -2.30 0.12"}}, {"site_under_the_outermost_atoms_Å": 3.1, "the_guest_lies": "in the site", "formation_energy_eV": {"rev-vdW-DF2": 0.19, "RPBE": 0.17, "BEEF-vdW": 0.22, "r²SCAN+rVV10": 0.31, "range": "0.14 eV, 63% of their mean size", "signs": "agree"}, "energy_over_that_at_5.0_Å_eV": {"rev-vdW-DF2": -0.27, "RPBE": -0.28, "BEEF-vdW": -0.27, "r²SCAN+rVV10": -0.3, "range": "0.03 eV, 11% of their mean size", "signs": "agree"}, "in_rev-vdW-DF2": {"move_off_the_site_Å": 0.09, "height_over_the_clean_face's_outermost_atoms_Å": -3.16, "nearest_neighbours_Å": {"Si": [2.55, 2.57, 2.57, 2.6, 2.62, 2.62, 2.69, 2.69, 2.92, 2.94]}, "bader_charge_e": -0.78, "largest_move_of_a_film_atom_Å": 0.23, "it_and_its_neighbours_Å": "Rh 0.00 0.00 -3.16; Si -0.02 -0.04 -0.61; Si 0.00 -0.01 -5.73; Si 0.00 -2.28 -4.36; Si 0.00 2.31 -4.36; Si 2.29 1.13 -3.72; Si -2.30 1.13 -3.72; Si 2.30 -1.18 -2.45; Si -2.31 -1.18 -2.45; Si -0.01 2.37 -1.45; Si -0.01 -2.35 -1.41"}}, {"site_under_the_outermost_atoms_Å": 5.0, "the_guest_lies": "in the site", "formation_energy_eV": {"rev-vdW-DF2": 0.46, "RPBE": 0.45, "BEEF-vdW": 0.5, "r²SCAN+rVV10": 0.61, "range": "0.16 eV, 32% of their mean size", "signs": "agree"}, "in_rev-vdW-DF2": {"move_off_the_site_Å": 0.01, "height_over_the_clean_face's_outermost_atoms_Å": -5.03, "nearest_neighbours_Å": {"Si": [2.61, 2.65, 2.65, 2.66, 2.66, 2.67, 2.68, 2.68, 2.68, 2.69], "Mo": [3.15, 3.15, 3.16, 3.16]}, "bader_charge_e": -0.73, "largest_move_of_a_film_atom_Å": 0.17, "it_and_its_neighbours_Å": "Rh 0.00 0.00 -5.03; Si 0.00 0.00 -7.64; Si 0.00 -0.04 -2.38; Si 0.00 2.28 -3.67; Si -2.31 1.14 -5.69; Si 2.31 1.13 -5.69; Si -2.30 -1.14 -4.32; Si 2.31 -1.14 -4.32; Si 0.00 -2.30 -6.40; Si 0.00 2.31 -6.39; Si 0.00 -2.32 -3.68; Mo -2.24 1.10 -3.11; Mo 2.25 1.10 -3.11; Mo -2.24 -1.12 -6.95; Mo 2.25 -1.12 -6.95"}}], "run_times": ["rev-vdW-DF2 single points on a crystal at several volumes in VASP, 3 runs (1 to 3 atoms): 353 to 444 s each on 16 vCPUs (AMD EPYC).", "RPBE single points on a crystal at several volumes in VASP, 3 runs (1 to 3 atoms): 25 to 72 s each on 16 vCPUs (AMD EPYC, Intel Xeon).", "BEEF-vdW single points on a crystal at several volumes in VASP, 3 runs (1 to 3 atoms): 242 to 454 s each on 16 vCPUs (AMD EPYC, Intel Xeon).", "r²SCAN+rVV10 single points on a crystal at several volumes in VASP, 3 runs (1 to 3 atoms): 82 to 568 s each on 16 vCPUs (AMD EPYC).", "a search with the learned potential PET-MAD, 4 runs (68 atoms): 44 to 81 s each on 16 vCPUs (AMD EPYC).", "rev-vdW-DF2 relaxation of a slab in VASP, with the learned potential PET-MAD choosing the steps, 6 runs (68 atoms): 329 to 1,361 s each on 16 vCPUs (AMD EPYC, Intel Xeon).", "rev-vdW-DF2 single point on a slab in VASP, with Bader's charges by critic2, 8 runs (68 atoms): 476 to 1,563 s each on 16 vCPUs (AMD EPYC, Intel Xeon).", "RPBE, BEEF-vdW and r²SCAN+rVV10 single points on a slab in VASP, 4 runs (68 atoms): 2,379 to 4,405 s each on 16 vCPUs (AMD EPYC, Intel Xeon).", "rev-vdW-DF2 test for spin in VASP, 4 runs (68 atoms): 823 to 1,088 s each on 16 vCPUs (AMD EPYC, Intel Xeon)."]}